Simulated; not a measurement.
{"formula": "C26H36NiO4P2", "space_group": "P-1", "property": "magnetic ground state among collinear orders", "method": {"name": "r²SCAN+rVV10", "program": "dft", "known_error": "On insulators without a U in our tests, it told rightly whether a magnet has a net moment or is an antiferromagnet in 124 of 135, missed measured ordered moments by 0.4 μB on average, and gave an order to 9 of 22 that really have none. Its competing phases and elements may have used any of our builds. Put on one zero, their energies agreed within 0.13 meV per atom in nine of ten, but about one magnetic run in fifty ended in another state."}, "notes": ["The moments are spins alone, and a site's is that within a sphere whose radius is about 0.4 of its atom's shortest bond.", "A label such as O1 counts that element's sites, in the structure's order.", "Without a U, the gap in r²SCAN+rVV10 of a compound with moments on an open d shell can be several times too narrow."], "caution": "Some of these results are doubtful; see the notes after them.", "values": {"magnetic_order": "ferromagnetic", "kind_of_order_is_decided_in_this_method": false, "net_moment_μB_per_formula_unit": 2.0, "magnetisation_T": 0.037, "site_moments_μB": {"Ni": 1.53, "P": 0.03, "O1": 0.04, "O2": 0.04}, "list_of_orders": [{"order": "spins opposed in all of the Ni–Ni pairs at 8.24 Å, none at 8.72 Å and all at 9.99 Å", "energy_meV_per_magnetic_atom": -0.1}, {"order": "spins opposed in none of the Ni–Ni pairs at 8.24 Å, none at 8.72 Å and all at 9.99 Å", "energy_meV_per_magnetic_atom": -0.1}, {"order": "spins opposed in all of the Ni–Ni pairs at 8.24 Å, none at 8.72 Å and none at 9.99 Å", "energy_meV_per_magnetic_atom": -0.1}, {"order": "spins opposed in all of the Ni–Ni pairs at 8.24 Å, all at 8.72 Å and none at 9.99 Å", "energy_meV_per_magnetic_atom": -0.1}, {"order": "parallel spins", "energy_meV_per_magnetic_atom": 0}]}, "structure": {"cell": {"a": 8.236, "b": 8.718, "c": 9.992, "alpha": 65.94, "beta": 80.19, "gamma": 76}, "sites": [["Ni", "1a", 0, 0, 0], ["H", "2i", 0.0235, 0.7871, 0.7481], ["H", "2i", 0.0606, 0.3332, 0.0768], ["H", "2i", 0.1199, 0.8626, 0.4704], ["H", "2i", 0.1239, 0.5709, 0.8419], ["H", "2i", 0.1535, 0.3539, 0.562], ["H", "2i", 0.1382, 0.5484, 0.1814], ["H", "2i", 0.0616, 0.6574, 0.5499], ["H", "2i", 0.2492, 0.6915, 0.4319], ["H", "2i", 0.2176, 0.1254, 0.4229], ["H", "2i", 0.2743, 0.0621, 0.1948], ["H", "2i", 0.3287, 0.6191, 0.1569], ["H", "2i", 0.314, 0.475, 0.0765], ["H", "2i", 0.365, 0.422, 0.642], ["H", "2i", 0.3107, 0.716, 0.6634], ["H", "2i", 0.37, 0.3681, 0.834], ["H", "2i", 0.4271, 0.2325, 0.4927], ["H", "2i", 0.4749, 0.22, 0.7552], ["H", "2i", 0.4607, 0.8925, 0.9585], ["C", "2i", 0.0283, 0.7986, 0.3161], ["C", "2i", 0.0564, 0.6889, 0.8551], ["C", "2i", 0.1143, 0.2696, 0.671], ["C", "2i", 0.118, 0.7477, 0.4519], ["C", "2i", 0.2097, 0.2391, 0.7868], ["C", "2i", 0.2463, 0.5841, 0.1038], ["C", "2i", 0.3327, 0.1474, 0.3528], ["C", "2i", 0.363, 0.3194, 0.7508], ["C", "2i", 0.3677, 0.7984, 0.8234], ["C", "2i", 0.3642, 0.1119, 0.2258], ["C", "2i", 0.4011, 0.7639, 0.6955], ["C", "2i", 0.4501, 0.209, 0.392], ["C", "2i", 0.4865, 0.8616, 0.8612], ["P", "2i", 0.1746, 0.7702, 0.9412], ["O", "2i", 0.0924, 0.9005, 0.1993], ["O", "2i", 0.1802, 0.148, 0.9208]], "relaxed_in": "r²SCAN+rVV10", "starting_structure": "a measured one from the Crystallography Open Database"}, "ground_state": {"method": "r²SCAN+rVV10", "program": "dft", "energy_above_hull_meV_per_atom": 160}, "notes_on_the_results": {"notes": ["By their coarse meshes of k-points, the list's energies can be several meV off.", "Its volume ends 6% smaller than in the measured structure from which it began. The calculation leaves out thermal and zero-point expansion.", "The magnetic order is undecided, since the lowest states are too close to rank with confidence. One of them has opposed spins and no net moment, and the values are for another. The spins lie 8.2 Å or more apart and hardly couple, so they would be paramagnetic at all but the lowest temperatures.", "No state is clearly lower than this one, of those found from nine collinear starts. The list's distances and energies, per Ni, are from rougher runs with fewer k-points, on the structure relaxed from parallel spins. With the full k-points, and relaxed only where that promised a gain, the best other state lies 0.1 meV per Ni lower. That is so slight that parallel spins are shown by convention. The gap depends on the order: in r²SCAN+rVV10 and on the same k-points, another state, with opposed spins and no net moment, has a gap that is 0.06 eV wider. The list leaves out further states, from −0.1 up.", "Removing the spin costs 1.5 eV with no atom moved, so that wasn't relaxed."]}}